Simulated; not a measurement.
{"material": "amorphous Si₃₅H₂₉C₂₄N₁₂ at 2.510 g/cm³", "family": "covalent amorphous films", "design": {"base": "Si", "second": "H", "second_percent": 29, "third": "C", "third_percent": 24, "fourth": "N", "fourth_percent": 12, "packing": 103}, "nominal_atomic_percent": {"C": 24.0, "H": 29.0, "N": 12.0, "Si": 35.0}, "method": "One cell of this glass, which learned potentials quenched from the melt and DFT then relaxed. One cell's values scatter about the glass's. Springs hindered gas molecules from forming while it was hot, and where there is Si they also hinder any O from bonding to C or H. The density is an input. So fast a quench leaves far more dangling bonds than a real film has, and the composition may really crystallise or unmix. VASP then calculated the cells in r²SCAN+rVV10 at one k-point, without spin. A cell counts as relaxed if no force is over 0.15 eV/Å. A learned potential proposes how the ions follow a strain or a field, and directions in which it slides are pinned. That can leave one cell's modulus a fifth too high. The moduli are Voigt's averages, an upper bound. Neighbours are counted within 0.4 Å of the sum of their covalent radii but not across four-membered rings, and their means are over the atoms other than hydrogen. The mean bond length averages each kind of bond's median, and leaves out bonds to hydrogen. The formation energy is from the elements' crystals and molecules, whose runs had their own cutoff and k-meshes, with no correction. The electrons' responses are plain r²SCAN's. The spectrum is of independent electrons on a finer mesh, with the empty bands raised by HSE06's shift. The index is at 633 nm, from ε∞ in a finite field, with that spectrum's dispersion. A defect's absorption can pull a cell's index below √ε∞.", "check_against_measurements": {"summary": "Against measurements on deposited films, at their measured densities, this method's mean error, and its root-mean-square error in a change, were: Young's modulus 15% high and 31% (9 cases, and 4 with no value); index 31% high and 76% (10 cases, and 7 with no value); dielectric constant κ 4% low and 23% (13 cases, and 1 with no value). Over amorphous materials of all sorts, they were 1% high and 2% for 50 bond lengths, and 1% high and 13% for 53 coordination numbers. The index did no better than predicting no change. No formation energy or thermal conductivity was compared.", "properties": {"Young's modulus": {"bar": "missed, with an error in a change of 31%, against a bar of 22% and 143% for predicting no change", "least_change_taken_as_resolved": "37%"}, "dielectric constant κ": {"bar": "missed, with an error in a change of 23%, against a bar of 15% and 40% for predicting no change", "least_change_taken_as_resolved": "27%"}, "mean bond length": {"bar": "missed, with an error in a change of 2.7% among films, against a bar of 2% and 22% for predicting no change", "least_change_taken_as_resolved": "4%"}, "mean coordination number": {"bar": "missed, with an error in a change of 13% (15% among films), against a bar of 10% and 69% for predicting no change", "least_change_taken_as_resolved": "17%"}}, "failed": {"refractive index": "an error in a change of 76%, against a bar of 3.5% and 18% for predicting no change"}}, "atoms_in_the_cell": {"C": 30, "H": 37, "N": 15, "Si": 44}, "density_g_per_cm3": 2.51, "youngs_modulus_gpa": 200.983, "mean_coordination": 3.809, "mean_bond_length_angstrom": 1.846, "formation_energy_ev_per_atom": -0.258, "pressure_gpa": 0.904, "static_dielectric_constant": 7.615, "refractive_index": 2.249, "bulk_modulus_gpa": 124.787, "shear_modulus_gpa": 81.597, "electronic_dielectric_constant": 4.827, "hse06_gap_between_levels_at_gamma_ev": 2.644, "failures": [], "structure_from_the_learned_potential": {"cubic_cell_side_angstrom": 10.684, "positions_angstrom": {"C": [[10.294, 5.312, 0.992], [10.557, 1.876, 4.681], [0.259, 8.857, 8.047], [10.65, 2.527, 1.687], [8.661, 8.127, 1.458], [2.266, 4.774, 9.663], [2.104, 5.372, 1.853], [10.101, 10.669, 10.462], [3.392, 8.123, 1.615], [8.889, 2.862, 10.056], [2.992, 8.495, 6.866], [5.648, 5.708, 5.641], [6.568, 1.8, 8.237], [3.191, 2.844, 1.216], [0.89, 7.572, 0.047], [3.315, 7.083, 4.237], [7.428, 0.183, 4.367], [1.679, 0.543, 6.986], [6.133, 8.333, 10.684], [1.077, 3.409, 7.039], [5.995, 2.842, 0.237], [0.44, 7.413, 3.077], [7.634, 4.346, 7.391], [7.604, 5.624, 10.236], [5.128, 1.776, 3.206], [5.081, 4.593, 8.521], [10.42, 5.663, 8.638], [4.78, 5.499, 0.669], [3.533, 2.046, 9.021], [5.756, 7.274, 2.894]], "H": [[7.304, 10.039, 3.684], [4.837, 10.575, 8.579], [9.62, 0.471, 6.836], [1.708, 0.918, 2.882], [5.967, 9.742, 2.274], [5.858, 8.496, 5.893], [7.815, 7.148, 5.722], [4.796, 0.763, 3.462], [8.126, 6.087, 3.072], [4.328, 0.749, 6.11], [0.04, 3.179, 7.315], [1.611, 9.961, 1.231], [3.624, 9.115, 6.228], [6.673, 0.847, 8.755], [9.746, 5.717, 7.781], [8.108, 8.237, 4.094], [6.305, 1.556, 7.206], [9.501, 4.12, 5.722], [2.728, 10.517, 4.626], [9.356, 6.039, 4.713], [1.773, 9.599, 3.332], [7.005, 4.599, 2.036], [9.131, 7.86, 6.388], [9.605, 2.811, 1.875], [6.757, 10.684, 5.214], [9.158, 3.881, 3.33], [9.167, 2.147, 7.423], [8.447, 0.162, 4.732], [3.837, 6.917, 9.275], [4.548, 8.646, 8.595], [4.518, 9.701, 3.935], [0.459, 10.368, 10.585], [3.697, 8.037, 7.555], [8.501, 10.43, 8.201], [8.525, 4.831, 6.994], [7.659, 2.202, 2.278], [6.7, 9.581, 8.301]], "N": [[2.708, 2.439, 4.835], [0.764, 6.899, 5.837], [2.629, 9.788, 9.578], [4.938, 3.328, 5.929], [4.382, 4.466, 3.386], [2.827, 5.553, 6.853], [7.441, 2.99, 4.798], [7.607, 0.257, 0.768], [0.734, 4.533, 4.066], [1.081, 2.18, 9.626], [6.497, 7.065, 7.987], [10.094, 10.382, 2.63], [8.915, 8.127, 9.426], [4.735, 0.355, 0.469], [0.046, 9.556, 5.213]], "Si": [[1.855, 2.01, 8.069], [3.97, 5.498, 9.68], [3.644, 4.473, 1.803], [1.186, 3.198, 5.145], [8.145, 2.76, 8.268], [0.278, 1.224, 2.937], [6.473, 7.197, 6.268], [1.34, 5.75, 0.247], [4.855, 6.007, 4.019], [4.694, 1.928, 1.321], [5.0, 7.261, 1.139], [9.513, 9.706, 8.965], [6.74, 5.466, 8.564], [2.254, 6.972, 2.703], [6.898, 1.803, 3.68], [6.552, 4.03, 5.854], [7.571, 1.986, 0.456], [6.089, 10.029, 0.836], [2.491, 7.001, 5.908], [0.368, 9.222, 3.552], [9.179, 3.202, 4.634], [3.895, 0.307, 9.614], [7.826, 7.511, 10.611], [5.937, 8.448, 8.848], [5.233, 2.806, 9.078], [2.935, 0.874, 5.63], [2.502, 2.974, 10.276], [9.117, 10.019, 1.228], [4.248, 3.036, 4.336], [1.931, 9.583, 7.948], [2.192, 8.91, 0.384], [1.468, 4.949, 7.975], [4.396, 4.815, 6.778], [4.283, 8.411, 3.284], [10.525, 7.453, 9.191], [10.524, 8.279, 6.356], [7.632, 7.467, 2.939], [0.62, 4.285, 2.244], [10.406, 1.872, 10.558], [0.106, 6.138, 4.442], [10.286, 7.161, 1.449], [9.308, 4.787, 10.205], [6.409, 4.646, 0.682], [0.072, 0.46, 5.929]]}}, "structure_relaxed_by_dft": {"cubic_cell_side_angstrom": 10.684, "positions_angstrom": {"C": [[10.3, 5.314, 0.949], [10.559, 1.865, 4.658], [0.268, 8.866, 8.03], [10.636, 2.529, 1.651], [8.672, 8.142, 1.425], [2.284, 4.778, 9.648], [2.107, 5.366, 1.842], [10.116, 10.679, 10.421], [3.384, 8.119, 1.606], [8.928, 2.869, 9.958], [3.005, 8.49, 6.865], [5.666, 5.731, 5.63], [6.587, 1.844, 8.182], [3.22, 2.846, 1.22], [0.903, 7.581, 0.027], [3.319, 7.086, 4.225], [7.167, 0.061, 4.811], [1.693, 0.539, 6.965], [6.125, 8.35, 10.682], [1.097, 3.403, 7.014], [6.024, 2.841, 0.2], [0.434, 7.396, 3.065], [7.651, 4.398, 7.361], [7.611, 5.639, 10.21], [5.166, 1.756, 3.221], [5.088, 4.618, 8.51], [10.429, 5.664, 8.606], [4.809, 5.495, 0.67], [3.563, 2.058, 8.996], [5.769, 7.304, 2.896]], "H": [[6.745, 9.883, 4.298], [4.886, 10.581, 8.608], [9.626, 0.486, 6.827], [1.7, 0.897, 2.857], [6.095, 9.796, 2.288], [5.687, 8.507, 5.933], [7.75, 7.347, 5.673], [4.738, 0.765, 3.449], [8.154, 6.131, 3.089], [4.339, 0.714, 6.075], [0.059, 3.159, 7.289], [1.611, 9.991, 1.211], [3.66, 9.107, 6.243], [6.665, 0.866, 8.671], [9.772, 5.737, 7.733], [8.156, 8.331, 4.048], [6.294, 1.625, 7.15], [9.535, 4.086, 5.71], [2.712, 10.504, 4.592], [9.337, 6.021, 4.723], [1.748, 9.601, 3.293], [7.059, 4.571, 2.026], [9.128, 7.825, 6.396], [9.581, 2.809, 1.829], [6.663, 0.135, 5.781], [9.13, 3.856, 3.334], [9.195, 2.157, 7.309], [8.225, 10.539, 4.991], [3.852, 6.942, 9.301], [4.523, 8.672, 8.582], [4.504, 9.728, 3.922], [0.474, 10.371, 10.536], [3.689, 7.994, 7.554], [8.5, 10.451, 8.163], [8.511, 4.914, 6.931], [7.897, 1.737, 2.741], [6.709, 9.609, 8.325]], "N": [[2.719, 2.432, 4.811], [0.766, 6.894, 5.826], [2.642, 9.808, 9.563], [4.947, 3.338, 5.922], [4.396, 4.473, 3.383], [2.836, 5.563, 6.841], [7.453, 2.937, 4.873], [7.632, 0.295, 0.673], [0.73, 4.529, 4.042], [1.129, 2.167, 9.618], [6.469, 7.097, 7.974], [10.077, 10.376, 2.611], [8.908, 8.133, 9.384], [4.754, 0.362, 0.477], [0.046, 9.552, 5.2]], "Si": [[1.884, 2.01, 8.046], [3.988, 5.509, 9.683], [3.66, 4.481, 1.801], [1.19, 3.189, 5.12], [8.183, 2.792, 8.158], [0.268, 1.222, 2.912], [6.423, 7.258, 6.257], [1.365, 5.761, 0.231], [4.866, 6.017, 4.011], [4.739, 1.933, 1.34], [5.007, 7.262, 1.145], [9.514, 9.712, 8.929], [6.74, 5.498, 8.542], [2.254, 6.966, 2.697], [6.903, 1.629, 3.858], [6.567, 4.046, 5.839], [7.567, 1.938, 0.136], [6.115, 10.043, 0.831], [2.5, 7.009, 5.89], [0.348, 9.206, 3.537], [9.165, 3.165, 4.635], [3.911, 0.322, 9.619], [7.824, 7.526, 10.586], [5.914, 8.478, 8.84], [5.246, 2.834, 9.039], [2.942, 0.862, 5.597], [2.543, 2.983, 10.269], [9.136, 10.028, 1.188], [4.272, 3.03, 4.322], [1.945, 9.59, 7.932], [2.198, 8.927, 0.372], [1.478, 4.948, 7.955], [4.408, 4.829, 6.763], [4.271, 8.426, 3.285], [10.527, 7.46, 9.172], [10.517, 8.272, 6.345], [7.651, 7.514, 2.93], [0.62, 4.284, 2.216], [10.432, 1.875, 10.522], [0.091, 6.128, 4.434], [10.295, 7.165, 1.421], [9.315, 4.809, 10.147], [6.447, 4.643, 0.672], [0.081, 0.459, 5.914]]}}, "run_times": ["melt and quenches on learned NEPs in LAMMPS, and an anneal on PET-MAD-S 1.6, 6 runs (122 to 128 atoms): 5,807 to 8,301 s each on 4 vCPUs (AMD EPYC).", "r²SCAN+rVV10 relaxation in VASP, 6 runs (122 to 128 atoms): 295 to 1,820 s each on 16 vCPUs (AMD EPYC, Intel Xeon).", "r²SCAN response to a field in VASP, 4 runs (123 to 128 atoms): 472 to 1,606 s each on 16 vCPUs (AMD EPYC, Intel Xeon).", "r²SCAN+rVV10 force constants in VASP, 4 runs (123 to 128 atoms): 575 to 858 s each on 16 vCPUs (AMD EPYC, Intel Xeon).", "r²SCAN+rVV10 elastic constants in VASP, 6 runs (122 to 128 atoms): 508 to 1,572 s each on 16 vCPUs (AMD EPYC, Intel Xeon).", "HSE06 levels in VASP, 4 runs (123 to 128 atoms): 90 to 171 s each on 16 vCPUs (AMD EPYC, Intel Xeon).", "r²SCAN optical spectrum in VASP, 4 runs (123 to 128 atoms): 294 to 446 s each on 16 vCPUs (AMD EPYC, Intel Xeon)."]}